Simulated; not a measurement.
{"formula": "FeRu2O6", "space_group": "P4_2/mnm", "property": "altermagnetism and spin splitting", "method": {"name": "r²SCAN+U (U = 2.5 eV on Fe)", "program": "The DFT code and BoltzTraP2 26.3.1", "known_error": "Its classing of a given order agreed with a second analysis for all 137 antiferromagnets in our tests, and r²SCAN overstated the largest splitting by 40% in the one metal that we set against photoemission (Yang et al., arXiv:2405.12575)."}, "notes": ["These values belong to the calculated collinear order, which may well not be the real one, and another order would have others.", "The remaining notes are on the crystal's structure and ground state.", "r²SCAN+U can choose the wrong magnetic order, or give one to a crystal that really has none."], "caution": "The crystal's structure or ground state is in some doubt; see the notes after the results.", "values": {"is_altermagnet": true, "largest_spin_moment_within_a_sphere_μB": 3.9, "wave_type": "d", "mean_splitting_in_the_top_1_eV_of_filled_states_eV": 0.087, "mean_splitting_in_the_bottom_1_eV_of_empty_states_eV": 0.056, "largest_splitting_in_those_filled_states_eV": 0.445, "largest_spin_polarisation_of_a_current_percent": 58, "is_clearly_below_other_sorts_of_order": null, "best_other_order_less_best_altermagnet_meV_per_magnetic_atom": 13}, "structure": {"cell": {"a": 4.544, "c": 9.163}, "sites": [["Fe", "2a", 0, 0, 0], ["Ru", "4e", 0, 0, 0.3309], ["O", "4f", 0.3111, 0.3111, 0], ["O", "8j", 0.3001, 0.3001, 0.3307]], "relaxed_in": "r²SCAN+U (U = 2.5 eV on Fe)", "starting_structure": "a guess, made by putting other elements into another crystal's structure, and relaxing or resizing it with learned potentials"}, "ground_state": {"method": "r²SCAN+U", "program": "dft", "energy_above_hull_meV_per_atom": 0, "magnetic_order": "antiferromagnetic"}, "notes_on_the_results": {"notes": ["In the calculated order, spins are parallel out to 3.10 Å, and opposed in all of the Ru–Ru pairs at 3.54 Å and in all of the Fe–Ru pairs at 3.57 Å. The real crystal's pattern can be another.", "It is an altermagnet, of d-wave type. No translation or inversion takes one spin's atoms to the other's, but a fourfold screw rotation does. So the two spins' bands are split, with a sign that changes across two surfaces through Γ. Of the orders that were searched, the best that isn't an altermagnet lies 13 meV per Fe or Ru atom higher. An order that alternates from cell to cell is no altermagnet. For each of the 5 distinct ways to double the cell, the one that is most like this order was also run, with no atom moved from this order's own relaxed structure. The lowest of those, which alternates across the (001) planes, lies 49 meV per Fe or Ru atom higher. The energy that is given for the best other order counts the lowest of the doubled cells too.", "The splittings leave out spin–orbit coupling, and are between each band and the same band of the other spin at its k-point. A mean splitting is over a mesh of 1,009 k-points that is skewed to keep off the planes where symmetry allows no splitting. The largest splitting found in the top 1 eV of the filled states is 0.44 eV, between −0.47 and −0.02 eV from the Fermi level, at a point near k = (0.18, 0.18, 0). Bands are paired in order of energy, which understates a splitting where they cross. By BoltzTraP2, at 300 K and with one relaxation time for both spins, a current is polarised by up to 58%, one way along [1 1 0] and the other way along [1 −1 0]. Here k is in the reciprocal axes of the conventional cell.", "The remaining notes are on the crystal's structure and ground state.", "The crystal comes out as a metal with its U, which suits insulators: a U favours moments, and an order of charges or orbitals that would open a gap can be missed.", "The ground state leaves out spin–orbit coupling, which is strong on Ru, and can change or remove the moments, and with them the order and any gap."]}, "run_times": {"this_property": ["r²SCAN+U single point with band energies (18 atoms, 486 k-points, bands at 504 k-points, spin-polarised): 66 s on 16 vCPUs (AMD EPYC).", "BoltzTraP2, band interpolation and Boltzmann transport for one spin (18 atoms, 6 bands, 648 irreducible k-points): 6 s on 16 vCPUs (AMD EPYC).", "r²SCAN+U single point, 6 runs (spin-polarised): from 15 s (18 atoms, 256 k-points) to 57 s (36 atoms, 128 k-points) on 16 vCPUs (AMD EPYC), summing to 3.0 min.", "Together these used 68 vCPU-minutes."]}}